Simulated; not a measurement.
{"formula": "La2Ir3AuAs4", "space_group": "P-4m2", "property": "Mössbauer parameters", "of": {"nucleus": "197Au"}, "method": {"name": "r²SCAN", "program": "dft", "known_error": "Those of linear gold(I) were 11 to 38% too small, and those of square-planar gold(III) up to 1.9 mm/s off, most of all where the measured one is near zero. These runs use the DFT code's usual PAW data, as the ground state did."}, "notes": ["The hyperfine field rests on the calculated magnetic order, leaves out its orbital and dipolar parts, which can be as large, and isn't given as a value. It has hardly been tested at this nucleus, and may be several times off.", "Spin–orbit coupling is left out, which can move the gradients at and beside Ir and Au. In our tests it moved some heavy elements' by next to nothing, and Bi's in Bi₂Se₃ by over half.", "The gradients are those of the magnetic state, whose order, uneven filling of the orbitals or slight distortion can give a site a gradient or an asymmetry that the structure's symmetry forbids."], "caution": "The crystal's structure or ground state is in some doubt; see the notes after the results.", "structure": {"cell": {"a": 4.433, "c": 9.863}, "sites": [["La", "2g", 0, 0.5, 0.2552], ["Ir", "1a", 0, 0, 0], ["Ir", "2g", 0, 0.5, 0.6103], ["Au", "1b", 0.5, 0.5, 0], ["As", "1c", 0.5, 0.5, 0.5], ["As", "1d", 0, 0, 0.5], ["As", "2g", 0, 0.5, 0.8588]], "relaxed_in": "r²SCAN", "starting_structure": "a calculated one from the Alexandria database"}, "values": {"sites": {"Au": {"isomer_shift_mm_per_s": null, "quadrupole_splitting_mm_per_s": -0.31, "Vzz_1e21_V_per_m2": -2.94, "asymmetry": 0, "Vzz_axis": "along c", "contact_hyperfine_field_T": null}}}, "ground_state": {"method": "r²SCAN", "program": "dft", "energy_above_hull_meV_per_atom": 88, "magnetic_order": "ferromagnetic", "kind_of_order_is_decided_in_this_method": false}, "notes_on_the_results": {"notes": ["The parameters are for atoms at rest. Velocities are for the γ ray of 77.3 keV. The splitting has the sign of eQVzz, for the ground level's tabulated quadrupole moment Q of +547 mb (Stone, IAEA, INDC(NDS)-0833, 2021).", "At Au the isomer shift comes out as +0.83 mm/s.", "At Au the calculation gives a contact hyperfine field of +18.2 T, counted as positive along the crystal's net spin moment.", "By Löwdin's projections in the DFT code, Au's d orbitals hold 9.59 electrons, and dxy + dx²−y² − (dxz + dyz)/2 − dz² is +0.04, with z along the axis of Vzz. These counts move charge from anions to cations, so they compare only between sites with like neighbours, and to about 0.03 electron. A positive imbalance makes Vzz more positive, but uneven p orbitals, which aren't counted, often outweigh it.", "The isomer shift is against a source in Pt, from the density at the nucleus by a straight line that is fitted to the measured shifts of 12 sites. It misses those by nearly a fifth of their range, so the shift isn't given as a value.", "The remaining notes are on the crystal's structure and ground state.", "The magnetic order is undecided, since the lowest states are too close to rank with confidence. DFT often gives a metal weak moments that the real one lacks, so this one's may not be real."]}, "run_times": {"this_property": ["r²SCAN single point with electric field gradients (10 atoms, 2,028 k-points, spin-polarised): 5.1 min on 16 vCPUs (Intel Xeon).", "r²SCAN single point with electric field gradients on a coarser k-mesh as a check (10 atoms, 968 k-points, spin-polarised): 6.7 min on 4 vCPUs (Intel Xeon).", "r²SCAN single point (10 atoms, 512 k-points, spin-polarised): 72 s on 16 vCPUs (Intel Xeon).", "Together these used 2.1 vCPU-hours."]}}